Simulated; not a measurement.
{"formula": "InAlN2", "space_group": "Pna2_1", "property": "surface energy and band edges", "of": {"face": "(0 1 0)", "termination": "N, with InAl at 0.14 Å beneath it as cut"}, "method": {"name": "r²SCAN on a slab, with HSE06 for the band edges that are marked so", "program": "dft", "known_error": "In our tests on ten faces, ionisation energies were on average 0.4 eV off in HSE06 and 0.8 in r²SCAN, and up to 1.1 and 1.7 too low (MgO), and seven faces' affinities 0.3 and 0.4 eV off on average, and up to 0.9 and 1.2; the surface energy is untested."}, "notes": ["The band edges are the crystal's own, and leave out the face's states in the gap.", "The cut breaks 6.5 Al–N (1.88 Å) and 6.5 In–N (2.17 Å) bonds per nm², for the two new faces together.", "The slab is bare and stoichiometric. A learned potential (PET-OMat) chose its cut and starting positions, from which r²SCAN relaxed it, with its middle held. A reconstruction may have been missed.", "The remaining notes are on the crystal's structure and ground state.", "The gap in r²SCAN is typically 20 to 30% too narrow, by our tests."], "structure": {"cell": {"a": 5.714, "b": 6.646, "c": 5.359}, "sites": [["In", "4a", 0.0908, 0.1235, 0], ["Al", "4a", 0.0761, 0.6256, 0.0028], ["N", "4a", 0.0596, 0.6032, 0.3545], ["N", "4a", 0.1042, 0.147, 0.4061]], "relaxed_in": "r²SCAN", "starting_structure": "a calculated one from the Materials Project", "slab": {"atoms": 48, "thickness_A": 19.9, "surface_cell": {"a": 5.36, "b": 5.71, "gamma": 90.0}}}, "values": {"surface_energy_J_per_m2": 1.98, "ionisation_energy_eV": 5.93, "electron_affinity_eV": 3.89, "ionisation_energy_hse06_eV": 6.36, "electron_affinity_hse06_eV": 3.59, "gap_at_face_eV": 1.83, "filled_surface_states_above_valence_top_eV": 0.21, "tensile_surface_stress_averaged_over_directions_N_per_m": -0.5, "outer_atoms_move_out_from_slab_middle_A": {"N": -0.01}}, "ground_state": {"method": "r²SCAN", "program": "dft", "energy_above_hull_meV_per_atom": 14, "magnetic_order": "none"}, "notes_on_the_results": {"notes": ["Another cut of this face gives 1.95 J/m²."]}, "run_times": {"this_property": ["The learned potential PET-OMat, first guess at the structure, which DFT may not use (16 atoms): 8 s on 4 vCPUs (AMD EPYC).", "The learned potential PET-OMat, screening and relaxations of candidate slabs, 3 runs (at most 128 atoms): from 53 s (1 face) to 10 min (13 faces) on 16 vCPUs, summing to 13 min.", "r²SCAN relaxation in a fixed cell (32 atoms, 9 k-points, cell with vacuum, 5 steps): 62 s on 4 vCPUs (Intel Xeon Platinum 8488C).", "r²SCAN relaxation in a fixed cell, 7 runs (cell with vacuum): from 15 s (32 atoms, 9 k-points, 5 steps) to 38 s (80 atoms, 6 k-points, 5 steps) on 16 vCPUs, summing to 2.4 min.", "r²SCAN single point, 10 runs: from 10 s (16 atoms, 4×4×4 k-mesh) to 66 s (48 atoms, 12 k-points, cell with vacuum) on 4 vCPUs, summing to 4.4 min.", "r²SCAN single point, 6 runs (cell with vacuum): from 10 s (48 atoms, 6 k-points) to 45 s (80 atoms, 12 k-points) on 16 vCPUs (AMD EPYC), summing to 2.8 min.", "r²SCAN single point with band energies, 4 runs (cell with vacuum): from 40 s (48 atoms, 16 k-points, bands at 28 k-points) to 92 s (80 atoms, 12 k-points, bands at 29 k-points) on 16 vCPUs (AMD EPYC), summing to 3.8 min.", "r²SCAN single point with band energies, 2 runs (16 atoms, bands at 1 k-point): 10 s (54 k-points) and 10 s (36 k-points) on 4 vCPUs (AMD EPYC).", "HSE06 single point with band energies (16 atoms, 54 k-points, bands at 2 k-points): 35 s on 16 vCPUs (Intel Xeon).", "HSE06 single point, 4 runs (cell with vacuum): from 2.8 min (32 atoms, 9 k-points) to 8.2 min (48 atoms, 6 k-points) on 16 vCPUs (AMD EPYC), summing to 19 min.", "Together these used 11 vCPU-hours.", "These runs were for 4 cuts of its faces together."]}}